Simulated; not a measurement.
{"formula": "AuIn2", "space_group": "Fm-3m", "property": "relaxed structure and ground state", "method": {"name": "optB86b-vdW", "program": "VASP 6.6.1", "in_general": "The crystal is relaxed with density functional theory in VASP, a plane-wave PAW code, using optB86b-vdW, a nonlocal van der Waals functional, with spin. DFT starts from a learned potential's guess (PET-MAD or PET-OMat) where that lies near the starting structure, and from the starting structure too where the guess goes far. A few collinear magnetic orders are tried wherever a moment survives, and the relaxation keeps the starting symmetry unless such an order lowers it. All this is at 0 K, for perfectly ordered crystals, without zero-point energy, spin–orbit coupling or a Hubbard U. VASP gives the energies, forces and stresses, and our own optimiser moves the atoms and the cell, with the stress corrected for the finite cutoff."}, "structure": {"cell": {"a": 6.62}, "sites": [["Au", "4a", 0, 0, 0], ["In", "8c", 0.25, 0.25, 0.25]], "relaxed_in": "optB86b-vdW", "starting_structure": "a measured one from the Crystallography Open Database", "before_relaxation": {"space_group": "Fm-3m", "cell": {"a": 6.502}, "sites": [["Au", "4a", 0, 0, 0], ["In", "8c", 0.25, 0.25, 0.25]]}}, "values": {"volume_Å3_per_atom": 24.18, "density_g_per_cm3": 9.77, "formation_energy_eV_per_atom": -0.219, "band_gap_eV": 0.0, "magnetic_order": "none"}, "measured": ["Measured at an unlisted temperature: a = 6.502 Å (Wyckoff, Crystal Structures, volume 1, 1963; COD 9009001). The relaxed volume is 5.5% larger."], "notes_on_the_results": {"notes": ["Relaxed AuIn₂: space group Fm-3m, 3 atoms in the primitive cell, 24.18 Å³ per atom, 9.77 g/cm³", "Neighbours: Au has 8 In at 2.87 Å [cube]. In has 4 Au at 2.87 Å and 6 In at 3.31 Å.", "Formation energy: −0.219 eV per atom, from fcc Au (space group Fm-3m) and tetragonal In (space group I4/mmm).", "Magnetism: no moments. No lower state came from starting with parallel spins.", "Band gap (optB86b-vdW): none, so it is a metal. The density of states at the Fermi level, averaged over about 0.1 eV, is 0.34 per eV per atom."]}, "run_times": {"this_calculation": ["VASP, optB86b-vdW single point, 3 runs (3 atoms, light settings): from 25 s (7×7×7 k-mesh) to 32 s (4×4×4 k-mesh, spin-polarised) on 16 vCPUs, summing to 86 s.", "The learned potential PET-OMat, finite-difference Hessian to precondition DFT's relaxation, 2 runs (3 atoms): 8 to 9 s each on 4 vCPUs (Intel Xeon).", "VASP, optB86b-vdW relaxation, 2 runs (3 atoms, 3 steps): 75 s (7×7×7 k-mesh) and 99 s (12×12×12 k-mesh) on 16 vCPUs.", "VASP, optB86b-vdW single point with band energies (3 atoms, 9×9×9 k-mesh, bands at 68 k-points): 44 s on 16 vCPUs (AMD EPYC).", "Together these used 82 vCPU-minutes."]}}